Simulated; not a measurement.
{"step": "NiCpN* → NiN* + (Cp)*", "abbreviations": {"Cp": "cyclopentadienyl, C5H5"}, "face": "NiAl(100)", "about": "Part of a network of reactions for the thermal atomic layer deposition of NiAl on itself. The slab was cut from the crystal at rev-vdW-DF2's lattice (a = 2.881 Å), and is 8.6 Å thick, with its lowest 57% of atoms held and Al outermost. In rev-vdW-DF2 its surface energy is 26% above that of the lowest face that was tried, (110), at chemical potentials midway between those of the film's equilibria with its two neighbouring solids. In rev-vdW-DF2's tests of this slab with Cl, CO and an adatom, a finer k-mesh than the energies' moved an energy of adsorption by up to 0.02 eV (1.4%), a wider cell (where the site was the same) by 0.007 eV (0.4%), and more held layers by 0.03 eV (1.9%), where the percentages are of those energies' mean size.", "method": "Plane-wave PAW DFT in our DFT code. rev-vdW-DF2 made the structures and vibrations, from starts that learned potentials proposed, and r²SCAN+rVV10, optB88-vdW and RPBE are single points on those structures. optB88-vdW is close kin to rev-vdW-DF2, so their agreement shows little, and RPBE has no dispersion, so it binds large fragments too weakly. A star marks what is adsorbed. Each fragment is alone in its cell on a clean face, where a film that grows is crowded and rough. Energies are electronic, with no zero-point energy unless they say so. The slab is Al48Ni36, with its lowest 48 atoms held, in a cell of 1.00 nm² by 25 Å, with a dipole correction. Its k-mesh is 2×2 shifted for structures and 3×3 shifted for energies, which are extrapolated from a Gaussian smearing of 0.2 eV. Each energy had a search for lower electronic states. rev-vdW-DF2's also tested for a magnet, and the other methods have spin only where it found one. Wavenumbers are with the slab held still, so by the reduced mass the stretch of a bond to one of its atoms is too low, by up to about half where that atom is much the lighter. Reactants and products are each at their lowest found, and apart, from runs that aren't among those timed here. Atoms count as bonded within 1.22 times the sum of their covalent radii plus 0.1 Å, and hollows of different stacking aren't told apart.", "search": "The learned potential PET-MAD began 32 scans, and refined the lowest, which it also tried at 24 other places. Another learned potential climbed from 32 copies of the lowest tops. DFT tried 1 of the lowest paths, and a lower one may exist. Moves between sites and conformers are taken to be faster than the step. One calculator jumped between all these structures, which is the likely cause of any warning on its trajectory's energy.", "known_errors": ["Against 15 barriers of small molecules on Ru, Rh, Ir and NiAl, derived from measurements (three are those of functionals that match molecular beams, one of them RPBE), the mean absolute error was 0.41 eV (46% of the mean size) in rev-vdW-DF2, 0.50 (55%) in r²SCAN+rVV10, 0.35 (39%) in optB88-vdW and 0.16 (18%) in RPBE. On average rev-vdW-DF2 put the 7 from the gas 0.56 eV (77%) too low, the 5 splittings on the surface 0.29 eV (31%) too low and the 3 recombinations 0.28 eV (22%) too high. In rev-vdW-DF2, 29 differences between them of over 0.2 eV (0.87 on average) were 58% off, and 86% had the right sign. So rev-vdW-DF2 missed our pass mark (0.2 eV and 25%, with differences under 50% off and 85% right in sign). RPBE met it. Trends between faces are barely tested. No measured case had a halogen, a precursor or a large ligand, or was on Mo or a silicide.", "In all 26 whole reactions that were checked against tabulated enthalpies (of metal halides, carbonyls and RuO₄), all four methods put the way from the gaseous precursor to the film too far uphill, by a mean 1.6 to 1.9 eV a molecule (47% to 57% of the mean size). Their spread doesn't show this error, and how it's shared among the steps is unknown.", "A random 162 steps were searched again on PET-MAD alone, about three times as hard and from another seed. In rev-vdW-DF2 its top was over 0.1 eV lower (about 14% of a typical barrier) in 24, and that much higher in 11. Only 10 of the lower ones were converged saddles that lead to the products, and those were at most 0.5 eV lower.", "As a test of the program alone, VASP made r²SCAN+rVV10 single points on the same structures for 1099 steps of smaller fragments without spin. Its barriers differed from our DFT code's by a mean 0.004 eV (0.6% of their mean size), and by at most 0.03."], "outcome": "On the lowest proposed path DFT found no saddle, and its products relaxed straight back to the reactants. The path may rise further, so the barrier is a lower bound for it. The top is no stationary point: DFT relaxed it with its reacting coordinates held where PET-MAD's path was highest, and with springs on any other bond within the adsorbate that was about to part.", "top_above_the_reactants_eV": {"rev-vdW-DF2": 0.3, "r²SCAN+rVV10": 0.32, "optB88-vdW": 0.27, "RPBE": 0.21, "range": "0.11 eV, 40% of their mean size (0.05 eV without RPBE)"}, "reaction_energy_eV": {"rev-vdW-DF2": -0.25, "r²SCAN+rVV10": -0.24, "optB88-vdW": -0.29, "RPBE": -0.44, "range": "0.20 eV, 66% of their mean size (0.05 eV without RPBE)", "signs": "agree"}, "rates": {"about": "By transition-state theory, at kT/h over the highest in free energy of the top and the two sides, with no tunnelling, diffusion or count of equivalent paths. Where two fragments meet, a constant is per site, and is to be multiplied by both coverages. The adsorbate's atoms vibrate harmonically on a rigid slab, with imaginary modes and those under 50 cm⁻¹ raised to that, which understates the entropy of what is loosely bound.", "°C": [200, 300, 400], "forward": {"rev-vdW-DF2_zero_point_change_to_the_top_eV": 0.01, "rev-vdW-DF2_prefactor_over_the_top_at_300_°C_per_s": "7.4e+12", "log10_rate_constant_per_s": {"rev-vdW-DF2": [9.6, 10.2, 10.6], "r²SCAN+rVV10": [9.4, 10.0, 10.5], "optB88-vdW": [10.0, 10.5, 10.9], "RPBE": [10.6, 11.0, 11.3], "range": [1.2, 1.0, 0.8], "range_without_RPBE": [0.6, 0.5, 0.4]}}, "backward": {"rev-vdW-DF2_zero_point_change_to_the_top_eV": -0.01, "rev-vdW-DF2_prefactor_over_the_top_at_300_°C_per_s": "2.1e+12", "log10_rate_constant_per_s": {"rev-vdW-DF2": [6.6, 7.6, 8.3], "r²SCAN+rVV10": [6.5, 7.5, 8.3], "optB88-vdW": [6.5, 7.5, 8.2], "RPBE": [5.6, 6.8, 7.6], "range": [1.0, 0.8, 0.7], "range_without_RPBE": [0.1, 0.1, 0.1]}}}, "in_rev-vdW-DF2": {"apart": {"NiCpN*": "Ni to 3 Al; C to 1 Al (×3); N to 3 Al", "NiN*": "Ni to 4 Al; N to 2 Al", "(Cp)*": "C to 1 Al (×5)"}, "along_the_path": {"before": {"eV_against_the_top_on_the_structures_mesh": -0.15, "parting_Ni1–C6_Å": 2.12, "bonded": "Ni to 3 Al; C to 1 Al (×4); N to 2 Al"}, "top": {"eV_against_the_top_on_the_structures_mesh": 0.0, "parting_Ni1–C6_Å": 2.81, "bonded": "Ni to 4 Al; C to 1 Al (×3); N to 2 Al"}}, "at_the_top": {"bonds_to_the_slab_Å": {"Ni1–Al(s)": [2.31, 2.32, 2.76, 2.8], "C2–Al(s)": [2.09], "C8–Al(s)": [2.06], "C10–Al(s)": [2.02], "N12–Al(s)": [1.86, 1.87]}, "own_bonds_Å": {"C2–C4": 1.46, "C4–C6": 1.38, "C6–C8": 1.49, "C2–C10": 1.56, "C8–C10": 1.57, "Ni1–N12": 1.78}, "bader_charge_e": -4.21, "bader_charges_e": {"Ni1": -0.55, "C2": -0.54, "C4": -0.09, "C6": -0.17, "C8": -0.56, "C10": -0.6, "N12": -1.79}, "work_function_eV": {"clean": 4.22, "with_it": 4.18}, "largest_move_of_a_slab_atom_Å": 0.17, "wavenumbers_cm-1": "46 93 134 149 172 185 220 319 384 468 522 548 559 612 675 712 767 805 825 884 896 950 971 992 1003 1058 1132 1202 1218 1307 1455 2921 2950 2963 2999 3073", "structure_Å": "Ni1 0.00 0.00 1.40; C2 4.23 -0.78 2.00; H3 4.81 -1.50 2.60; C4 2.86 -0.57 2.47; H5 2.20 -1.37 2.82; C6 2.50 0.76 2.42; H7 1.56 1.15 2.83; C8 3.62 1.62 1.97; H9 3.79 2.49 2.63; C10 4.85 0.65 1.89; H11 5.53 0.84 2.74; N12 -1.00 -1.46 1.26; Al(s) 0.07 -2.41 0.05; Al(s) -0.70 1.74 0.03; Al(s) 1.78 0.03 -0.06; Al(s) -2.28 -0.89 0.04; Al(s) 4.14 -1.60 0.08; Al(s) 3.32 2.38 0.07; Al(s) 5.74 0.81 0.08"}}, "run_times": ["a search for a fragment's poses with the learned potential PET-MAD (96 atoms): 1,071 s on 16 vCPUs (Intel Xeon).", "a search for a step's saddles with the learned potential PET-MAD (96 atoms): 1,257 s on 16 vCPUs (Intel Xeon).", "rev-vdW-DF2 search for a saddle and its ends in our DFT code, with the learned potential PET-MAD choosing the steps, 2 runs (96 atoms): 638 to 884 s each on 16 vCPUs (AMD EPYC).", "rev-vdW-DF2 relaxation of a slab in our DFT code (84 atoms): 53 s on 16 vCPUs (Intel Xeon).", "rev-vdW-DF2 single point on a slab in our DFT code, with a search for lower electronic states, 3 runs (84 to 96 atoms): 25 to 516 s each on 16 vCPUs (AMD EPYC, Intel Xeon).", "r²SCAN+rVV10 single point on a slab in our DFT code, with a search for lower electronic states, 2 runs (84 to 96 atoms): 116 to 214 s each on 16 vCPUs (AMD EPYC, Intel Xeon).", "optB88-vdW single point on a slab in our DFT code, with a search for lower electronic states, 2 runs (84 to 96 atoms): 37 to 50 s each on 16 vCPUs (AMD EPYC, Intel Xeon).", "RPBE single point on a slab in our DFT code, with a search for lower electronic states, 2 runs (84 to 96 atoms): 34 to 58 s each on 16 vCPUs (AMD EPYC, Intel Xeon).", "searches for saddles and their ends with a learned potential, and not DFT (96 atoms): 31 s on one shared H100.", "rev-vdW-DF2 force constants of an adsorbate by finite differences in our DFT code, 2 runs (96 atoms): 879 to 1,048 s each on 16 vCPUs (Intel Xeon)."]}